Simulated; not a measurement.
{"formula": "CaMo2O4", "space_group": "Fd-3m", "property": "surface energy and band edges", "of": {"face": "(3 1 1)", "terminations": ["3 O, with O at 0.26 Å beneath it as cut", "Mo, with 2 O at 0.54 Å beneath it as cut"]}, "method": {"name": "r²SCAN+U (U = 2.7 eV on Mo) on a slab", "program": "dft"}, "notes": ["The cut breaks 12.9 Mo–O (2.15 to 2.16 Å) and 2.9 Ca–O (2.23 Å) bonds per nm², for the two new faces together.", "The slab's two sides differ, so its energy and stress are their means, and any pair of numbers is in the order of the terminations.", "With a U, the d or f electrons at a face may have several states, and no other was sought.", "The slab is bare and stoichiometric. A learned potential (PET-OMat) chose its cut.", "The remaining notes are on the crystal's structure and ground state.", "The gap in r²SCAN+U may be too narrow, but a U on Mo or W can also open a gap in a crystal that is really a metal.", "r²SCAN+U can choose the wrong magnetic order, or give one to a crystal that really has none."], "caution": "Some of these results are doubtful; see the notes after them.", "values": {"mean_surface_energy_J_per_m2": null, "ionisation_energy_eV": null, "electron_affinity_eV": null}, "structure": {"origin_choice": 2, "cell": {"a": 9.142}, "sites": [["Ca", "8a", 0.125, 0.125, 0.125], ["Mo", "16d", 0.5, 0.5, 0.5], ["O", "32e", 0.2656, 0.2656, 0.2656]], "relaxed_in": "r²SCAN+U (U = 2.7 eV on Mo)", "starting_structure": "a calculated one from the Materials Project", "slab": {"atoms": 168, "thickness_A": 16.4, "surface_cell": {"a": 11.32, "b": 13.0, "gamma": 108.4}}}, "ground_state": {"method": "r²SCAN+U", "program": "dft", "energy_above_hull_meV_per_atom": 34, "magnetic_order": "antiferromagnetic"}, "notes_on_the_results": {"notes": ["As cut, the slab has an electric field inside, from a polar cut or from charge that passes between its sides, and it wasn't relaxed. Another termination of this face needn't have one. Such a field tilts a slab's levels, and makes its energy depend on its thickness. So its figures are unreliable, and none is given as a value.", "The remaining notes are on the crystal's structure and ground state.", "The crystal lies 34 meV per atom above another structure of this formula, one from the Materials Project in space group Pnma.", "In its magnetic order, a distortion strains the crystal by up to 2.2% and shifts atoms by up to 0.06 Å, which is averaged out in the structure that is given.", "A U works against bonds between atoms of Mo or W, and favours moments in their place. In this crystal, atoms of Mo or W have moments, and their polyhedra share edges or faces. Not all such neighbours really bond. But if these do, their moments, their couplings and the gap may be false, and a form with shorter bonds may be more stable. An oxide may also seem much more stable than it is: of 36 with such moments, the U lowered the energy above the hull in 28, and by over 100 meV per atom in 11."], "on_the_method": {"known_error": "None applies, since it gives no value."}}, "run_times": {"this_property": ["The learned potential PET-OMat, first guess at the structure, which DFT may not use (28 atoms): 10 s on 4 vCPUs (Intel Xeon).", "The learned potential PET-OMat, screening and relaxations of candidate slabs, 5 runs: from 9 s (at most 96 atoms) to 5.3 min (at most 200 atoms, 2 faces) on 16 vCPUs, summing to 14 min.", "r²SCAN+U single point, 15 runs (spin-polarised): from 30 s (56 atoms, 4 k-points, cell with vacuum) to 7.7 min (168 atoms, 4 k-points, cell with vacuum) on 16 vCPUs (AMD EPYC), summing to 47 min.", "r²SCAN+U single point, 2 runs (28 atoms, spin-polarised): 42 s (48 k-points) and 63 s (40 k-points) on 4 vCPUs.", "r²SCAN+U single point, 5 runs (spin-polarised, cell with vacuum): from 6.0 min (84 atoms, 45 k-points) to 30 min (84 atoms, 81 k-points) on 32 vCPUs, summing to 75 min.", "r²SCAN+U single point (56 atoms, 45 k-points, spin-polarised, cell with vacuum): 14 s on one H100 GPU.", "r²SCAN+U relaxation in a fixed cell, 7 runs (spin-polarised, cell with vacuum): from 2.0 min (56 atoms, 9 k-points, 7 steps) to 23 min (112 atoms, 4 k-points, 21 steps) on 16 vCPUs (AMD EPYC), summing to 71 min.", "r²SCAN+U single point with band energies (84 atoms, 45 k-points, bands at 17 k-points, spin-polarised, cell with vacuum): 9.6 min on 32 vCPUs (AMD EPYC).", "r²SCAN+U single point with band energies, 2 runs (28 atoms, bands at 1 k-point, spin-polarised): 31 s (18 k-points) and 37 s (32 k-points) on 4 vCPUs (AMD EPYC).", "r²SCAN+U single point with band energies, 2 runs (spin-polarised, cell with vacuum): 6.0 min (84 atoms, 16 k-points, bands at 20 k-points) and 15 min (168 atoms, 4 k-points, bands at 14 k-points) on 16 vCPUs (AMD EPYC).", "HSE06 single point with band energies (28 atoms, 18 k-points, bands at 4 k-points, spin-polarised): 61 s on 16 vCPUs (AMD EPYC).", "PBEsol+U single point (28 atoms, 8 k-points, spin-polarised): 13 s on 4 vCPUs (Intel Xeon Platinum 8488C).", "HSE06 single point, 2 runs (spin-polarised): 77 s (28 atoms, 18 k-points) and 48 min (56 atoms, 4 k-points, cell with vacuum) on 16 vCPUs (AMD EPYC).", "HSE06 single point, 2 runs (spin-polarised, cell with vacuum): 84 min (56 atoms, 8 k-points) and 1.8 h (112 atoms, 2 k-points) on 32 vCPUs.", "Together these used 203 vCPU-hours and 14 s of an H100.", "These runs were for 6 cuts of its faces together."]}}